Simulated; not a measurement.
{"formula": "AlF3", "space_group": "Cmcm", "property": "relaxed structure and formation energy", "method": {"name": "r²SCAN", "program": "dft", "known_error": "On oxides and halides in our tests, it missed measured formation enthalpies by 0.07 eV per atom and volumes by 1% on average. Its competing phases and elements may have used one too. Put on one zero, their energies agreed within 0.13 meV per atom in nine of ten, but about one magnetic run in fifty ended in another state."}, "notes": ["A learned potential took the relaxation's first steps, and DFT finished it. No distortion of lower symmetry was looked for, except any that an order of spins or orbitals brings, so the crystal may be unstable against one.", "The hull is built from a list of measured and predicted phases of these elements, in the same method. Most of those were relaxed by a learned potential and then loosely by DFT, which in a few left the potential's cell as it was.", "A label such as Al1 counts that element's sites, in the structure's order.", "The formation energy is relative to fcc Al and F₂ molecules.", "A real form can lie above another if it is made at high pressure or temperature. DFT can also misrank two forms, as r²SCAN puts rutile above anatase, and hcp Co above bcc.", "The gap of a halide in r²SCAN is typically 25 to 35% too narrow, by our tests."], "structure": {"cell": {"a": 6.927, "b": 11.936, "c": 7.083}, "sites": [["Al", "4a", 0, 0, 0], ["Al", "8d", 0.25, 0.25, 0], ["F", "4c", 0, 0.0274, 0.25], ["F", "8f", 0, 0.2861, 0.0355], ["F", "8g", 0.2223, 0.7269, 0.25], ["F", "16h", 0.1841, 0.1051, 0.5313]], "relaxed_in": "r²SCAN", "before_relaxation": {"source": "a measured one from the Crystallography Open Database", "space_group": "Cmcm", "cell": {"a": 6.931, "b": 12.002, "c": 7.134}, "sites": [["Al", "4a", 0, 0, 0], ["Al", "8d", 0.25, 0.25, 0], ["F", "4c", 0, 0.0177, 0.25], ["F", "8f", 0, 0.2875, 0.0257], ["F", "8g", 0.2297, 0.7352, 0.25], ["F", "16h", 0.1839, 0.1054, 0.52]]}}, "values": {"formation_energy_eV_per_atom": -3.862, "energy_above_hull_meV_per_atom": 8, "cohesive_energy_eV_per_atom": 5.42, "band_gap_eV": 8.91, "gap_is_direct": true, "least_direct_gap_eV": 8.91, "density_g_per_cm3": 2.86, "volume_Å3_per_atom": 12.2, "magnetic_order": "none", "dimensions_of_bonding": 3, "is_polar": false, "nearest_neighbours_Å": {"Al–F": 1.8}, "neighbours": {"Al1": "6 F at 1.80 Å [AlF₆ octahedron]", "Al2": "6 F at 1.80 Å [AlF₆ octahedron]", "F1": "2 Al at 1.80 Å (159° apart)", "F2": "2 Al at 1.80 Å (148° apart)", "F3": "2 Al at 1.80 Å (159° apart)", "F4": "2 Al at 1.80 Å (146° apart)"}, "shortest_distances_of_other_pairs_Å": {"Al–Al": 3.45}, "lowest_mixture_of_other_formulas": [{"formula": "F2", "space_group": "C2/c", "share_of_atoms": 0.75, "formation_energy_eV_per_atom": -0.048, "structure_is_from": "the Materials Project"}, {"formula": "Al", "share_of_atoms": 0.25}], "energy_above_that_mixture_meV_per_atom": -3826}, "measured": ["Measured at an unlisted temperature: a = 6.931 Å, b = 12.002 Å and c = 7.134 Å (Journal of Solid State Chemistry, 1988; COD 1000238). The relaxed volume is 1.3% smaller. In the measured cell, the relaxed fractional coordinates put every atom within 0.12 Å of its measured place.", "Measured on AlF3 (R-3c): band gap 11.0 eV (approximate value).", "Measured on AlF3 (R-3c): cohesive energy 2067.5 kJ/mol (298 K, standard enthalpy of atomisation).", "Measured on AlF3 (R-3c): cohesive energy 2067.5 kJ/mol (298.15 K, enthalpy of atomisation at 298 K).", "Measured on AlF3 (R-3c): cohesive energy 510 kcal/mol (298 K).", "Measured on AlF3 (trigonal, R-3c): density 3.1 g/cm³.", "Measured on AlF3 (R-3c): density 3.07 g/cm³ (288 to 298 K).", "Measured on AlF3 (R-3c): formation enthalpy -1510.4 kJ/mol, or -3.9136 eV/atom (single crystal, 298.15 K, fluorine combustion calorimetry).", "Measured on AlF3 (hexagonal, R-3c): formation enthalpy -1504.1 kJ/mol (298 K).", "Measured on AlF3 (R-3c): formation enthalpy -1504 kJ/mol (298 K).", "Measured: volume 12.36 Å³/atom (diffraction)."], "notes_on_the_results": {"notes": ["Through its 6 F, each Al shares corners with 6 Al (Al–F–Al 146 to 159°).", "The crystal lies 8 meV per atom above another structure of this formula, a measured one (COD 1000467) in space group R-3c. That structure has a formation energy of −3.870 eV per atom and 10.8 Å³ per atom, and is listed with 8 atoms in its primitive cell. On its own mesh of k-points, that structure's gap is 9.1 eV in r²SCAN.", "The relaxed crystal is itself among the listed phases, one from the Materials Project, and the Materials Project or the COD lists a sample in its space group.", "No moments survive from a start with parallel spins.", "The band gap is direct, at Γ."]}, "run_times": {"relaxation_and_ground_state": ["r²SCAN single point, 2 runs (24 atoms): 11 s (128 k-points) and 18 s (36 k-points, spin-polarised) on 4 vCPUs (AMD EPYC).", "r²SCAN relaxation (24 atoms, 36 k-points, 6 steps): 8 s on 16 vCPUs (AMD EPYC).", "r²SCAN single point with band energies (24 atoms, 36 k-points, bands at 55 k-points): 8 s on 16 vCPUs (AMD EPYC).", "r²SCAN single point with band energies (24 atoms, 36 k-points, bands at 4 k-points): 7 s on 4 vCPUs (AMD EPYC).", "Together these used 6.7 vCPU-minutes."]}}